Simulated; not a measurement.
{"formula": "CaAl2P2", "space_group": "P6_3/mmc", "property": "elastic stiffness", "method": {"name": "r²SCAN, from the stresses under strains of about 1% with the atoms relaxed, at 0 K", "program": "dft", "known_error": "In our tests of r²SCAN on semiconductors and insulators without moments, the bulk modulus was typically 6% from the measured one (167 crystals), and the shear modulus 4%, mostly too high (57)."}, "notes": ["The constants are the independent ones, in Voigt's notation, with x along a and y in the plane of a and b.", "The first three moduli are a polycrystal's, as Hill's means of Reuss's and Voigt's bounds, and they give the sound speeds and the Debye temperature. The hydrostatic bulk modulus is a single crystal's, in the limit of zero pressure. The minimum conductivity is Cahill's estimate of what vibrations alone would carry in the same solid fully disordered, at high temperature, and isn't the crystal's.", "An elastically stable crystal can still have unstable vibrations."], "structure": {"cell": {"a": 3.833, "c": 16.77}, "sites": [["Ca", "2a", 0, 0, 0], ["Al", "4f", "1/3", "2/3", 0.1729], ["P", "4f", "1/3", "2/3", 0.6132]], "relaxed_in": "r²SCAN", "starting_structure": "a calculated one, made by putting other elements into a structure from the Materials Project or the Crystallography Open Database and relaxing it with the learned potential PET-OMat"}, "values": {"bulk_modulus_GPa": 73.1, "shear_modulus_GPa": 52.0, "young_modulus_GPa": 126, "poisson_ratio": 0.21, "elastically_stable": true, "elastic_constants_GPa": {"C11": 151, "C12": 37.5, "C13": 35.0, "C33": 142, "C44": 46.3}, "density_g_per_cm3": 2.43, "hydrostatic_bulk_modulus_GPa": 73.1, "bulk_modulus_bounds_GPa": [73.1, 73.1], "shear_modulus_bounds_GPa": [51.8, 52.2], "universal_anisotropy_index": 0.04, "bulk_over_shear_modulus": 1.41, "young_moduli_along_x_y_z_GPa": [136, 136, 129], "linear_compressibilities_along_x_y_z_per_TPa": [4.41, 4.41, 4.88], "longitudinal_sound_speed_km_per_s": 7.66, "transverse_sound_speed_km_per_s": 4.63, "mean_sound_speed_km_per_s": 5.12, "debye_temperature_K": 549, "minimum_lattice_thermal_conductivity_W_per_m_K": 1.2}, "ground_state": {"method": "r²SCAN", "program": "dft", "energy_above_hull_meV_per_atom": 25, "magnetic_order": "none"}, "notes_on_the_results": {"notes": ["The remaining notes are on the crystal's structure and ground state.", "At its size, the gap in r²SCAN is typically 20 to 40% too narrow, by our tests, and can be under half the real one."]}, "run_times": {"this_property": ["r²SCAN relaxation in a fixed cell for the elastic constants, 5 runs (10 atoms, 363 k-points): from 5 s (1 step) to 41 s (4 steps) on 4 vCPUs, summing to 1.9 min."]}}